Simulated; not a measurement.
{"formula": "Y(BH4)3", "space_group": "Fm-3c", "property": "point defect", "of": {"defect": "Al on B's site"}, "method": {"name": "r²SCAN supercell at one k-point, searched from several starting structures in PBEsol, corrected for its size, and set against HSE06's band edges", "program": "VASP 6.6.1, with our DFT code for the band edges and the permittivity, and pydefect 0.10.1 for the correction"}, "notes": ["An electron that might trap itself beside it wasn't sought. This Al has no valence electron left to give once the defect's charge is 0, so at +2 the further holes are on the host's atoms. Only the nearest neighbours are listed, so longer bonds may be left out.", "The remaining notes are on the crystal's structure and ground state.", "The gap in r²SCAN is typically 20 to 30% too narrow, by our tests."], "caution": "Some of these results are doubtful; see the notes after them.", "values": {"stable_charges": null, "transition_levels": null, "formation_energy_with_fermi_level_at_valence_band_top_eV": null, "formation_energy_with_fermi_level_in_mid_gap_eV": null}, "structure": {"cell": {"a": 10.993}, "sites": [["Y", "8b", 0, 0, 0], ["B", "24c", 0.25, 0, 0], ["H", "96i", 0, 0.0927, 0.1886]], "relaxed_in": "r²SCAN", "starting_structure": "a calculated one from the Open Quantum Materials Database"}, "ground_state": {"method": "r²SCAN", "program": "our DFT code", "energy_above_hull_meV_per_atom": 0, "magnetic_order": "none"}, "notes_on_the_results": {"notes": ["Charges from +2 to −2 were calculated, in a supercell of 128 atoms whose images lie 11.0 Å apart. There, at one mean-value k-point, away from Γ, VASP relaxed 16 defect structures with PBEsol, and then, with r²SCAN, the best at each charge that the defect held. A relaxation stops, often at its first step in the second functional, once it is predicted to gain under 4 meV more in the first or 8 meV in the second, and that gain is counted. One that runs out of steps may have up to 50 meV left. The size correction (after Kumagai and Oba) uses a static permittivity of 5.0.", "The band edges are HSE06's, by our DFT code, 5.9 eV apart. Aligned by the mean electrostatic potential, HSE06's valence-band top lies 0.54 eV below r²SCAN's, and its conduction-band bottom 0.28 eV above r²SCAN's, whose gap is 5.07 eV with the supercell's settings. Unless it is said below, a deep level stays put while those edges move, so its depth changes by that edge's shift.", "The defect's levels aren't settled, since at a charge of +2 a run didn't finish or didn't settle.", "The study goes on without counting those runs of the defect, so none of the numbers below is settled. As the Fermi level rises through the gap, the defect's charge goes from +2 to 0. (+2/0) lies 2.05 eV above the valence-band top and 3.84 eV below the conduction-band bottom. It takes more than one electron at once (negative U), and there the charge +1 lies 0.20 eV higher.", "At a charge of 0, it has 4 H at 1.59 Å, where B had 4 H at 1.22 Å. At a charge of +2, it has 3 H at 1.55 to 1.73 Å, where B had 4 H at 1.22 Å (of which 2 H are now 1.97 Å away), and lies 1.7 Å off the site, and one H atom has moved 3.3 Å off its site, and two H have formed a bond of 0.78 Å.", "Formation energy, not settled: 1.28 eV with the Fermi level in mid-gap (−2.81 eV at the valence-band top and 1.28 eV at the conduction-band bottom), with chemical potentials, counted from the elements at 0 K, of 0.00 eV for Al and −0.26 eV for B, in equilibrium with elemental Al, solid YH₃ from the Materials Project and solid YB₄ from the Materials Project. By these energies the crystal can't form from H₂ at 1000 K and 1 bar (−0.71 eV for H), so the growth that needs the least of that gas is taken, whether or not it is the best. Where the energy is below zero, the defect would form until it had moved the Fermi level.", "At a charge of +2 the defect can capture an electron from the conduction-band bottom, which frees 3.65 eV. Its luminescence isn't settled, since its levels aren't, so these numbers are only for information. The atoms then rearrange, by 10.5 amu^½ Å in mass-weighted distance, and give 2.33 eV to phonons, so the emission peaks at 1.32 eV. Of that relaxation, 0.39 eV is the correction for the cell's size, mostly for the ions' polarisation beyond it. The motion and its forces are only those within the cell. An atom moves by 1.5 Å or more, so that distance is too long if a like site lies nearer. By the forces that set off that motion, the phonons' mean energy is 35 meV, and so the Huang–Rhys factor is 67. That makes the band 0.67 eV wide at half its height in the cold, and 0.87 eV at 300 K. The two states' parabolas cross 0.19 eV up, which is the classical barrier to capture without light. Any error in HSE06's gap passes into these energies. This capture is at the level (+2/+1), 2.25 eV above the valence-band top and 3.65 eV below the conduction-band bottom. That isn't among the levels above, since the state at a charge of +1 misses being stable by 0.20 eV where it comes nearest. In that state, with one unpaired electron and 69% of the atoms' spin on one Al, it has 3 H at 1.62 to 1.84 Å, where B had 4 H at 1.22 Å (of which 2 H are now 4.03 to 4.09 Å away), and lies 1.8 Å off the site, and one H atom has moved 4.7 Å off its site, and two H have formed a bond of 0.75 Å.", "At a charge of +2 at least one starting structure didn't settle, or rearranged the whole cell, and is left out."], "on_the_method": {"known_error": "This sort of defect wasn't checked systematically, but donors' levels deeper than 0.1 eV were 0.4 eV from measured ones on average, and anion vacancies' 0.6 eV; formation energies were 0.5 eV off for Schottky and Frenkel pairs, nearly all in halides, and a like calculation of neutral oxygen vacancies was 0.8 eV off."}}, "run_times": {"this_property": ["Our DFT code, r²SCAN single point (32 atoms, 3×3×3 k-mesh): 4 s on 4 vCPUs (AMD EPYC).", "Our DFT code, HSE06 single point (32 atoms, 16 k-points): 14 s on 16 vCPUs (Intel Xeon).", "Our DFT code, r²SCAN single point with band energies (32 atoms, 4×4×4 k-mesh, bands at 4 k-points): 4 s on 4 vCPUs (AMD EPYC).", "Our DFT code, r²SCAN DFPT Γ-point phonons, permittivity and Born charges with their ground state (32 atoms, 3×3×3 k-mesh, further k-points of its own for the field's response): 15 s on 16 vCPUs (AMD EPYC).", "pydefect, finite-size charge corrections, 17 runs: 2 to 3 s each on 4 vCPUs (AMD EPYC), summing to 39 s.", "Its runs, timed or not, include those on the perfect crystal, and any on an element, but not those behind its hull of competing phases."]}}